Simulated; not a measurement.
{"material": "CaRh2B2", "space_group": "Fddd (70)", "method": "Plane-wave PAW DFT in our DFT code, on a perfect, fully ordered crystal, which may really be disordered, or stable only at another pressure or temperature. The main method, r²SCAN, relaxed it at 0 K within its space group, and searched its primitive cell for a lower electronic or magnetic state. Its Fermi surface is in r²SCAN, PBEsol, LAK (the meta-GGA of Lebeda, Aschebrock and Kümmel), HSE06 and r²SCAN with spin–orbit coupling, all from that structure and any moments, with no further search. Spin–orbit coupling is left out unless it's named. The interpolated bands were cut into sheets at a row of energies, for a thermal mean at 295 K, and Chambers's formula was summed over the electrons' semiclassical orbits on them, without magnetic breakdown. Except in any section on phonons, the scattering isn't calculated. Every state is assumed to have either the same mean free path λ or the same relaxation time, whose size then cancels from the weak-field Hall coefficient.", "definitions": "The Hall tensor R is that of E = (R B) × J, and is negative for electrons. Its mean is a third of its trace. The Hall density is 1/|eR|, from that mean, and counts the carriers only for a single round pocket. ρλ is the resistivity times an equal path, and its mean is that of the mean conductivity. The Hall mobility is the size of the mean R over the mean resistivity, so in an anisotropic metal it mixes directions. It's left out where the anisotropy is extreme, or puts it above the mobility for every choice of axes. The ballistic conductance is per area of the named plane. x lies along a, y in the plane of a and b, and z at right angles to both.", "tests": "Our tests, as shares of a Hall tensor's largest component (or of 0.5e-10 m³/C, if that is more), for assumed scattering: in the main method, finer meshes and sheets moved about 4,000 metals' tensors at 0 K by a median 0.3%, about one in 100 by over 10%, and the worst by 56%. Our own sum over the triangles stands in for the orbits where the usual sheets failed, where ρλ differs over tenfold between directions, or where the tensors at 0 and 295 K lie very far apart. In PBEsol, VASP with BoltzTraP2 repeated 131 cells of up to 8 atoms within a median 2.5% for equal paths and 5% for equal times, though a tenth were over about 20% off, and the worst 73%. The finer settings moved the mean transverse magnetoresistance at 100 T nm by a median 0.3% of itself and up to 20%, where it's over 0.001%. HSE06's k-mesh is twice as coarse as the others', and neither it nor the phonons' meshes were tested.", "lab_check": "Our Hall coefficients missed their lab check, which was fixed beforehand for equal paths. In 15 nonmagnetic compounds at room temperature, two of them silicides and none an aluminide, the main method's differed from the measured ones by a median 59%, with one sign wrong, and 5 of 14 elements' signs were wrong too. For equal times the compounds' differed by 57%, with no sign wrong. With the phonons' own scattering they differed by 39%, with no sign wrong, in the 14 that gave a value. Most of the measurements are of films or were read off figures, and three doubtful ones were left out. Other studies of three of our worst misses, which we looked for only afterwards, differ from those used by up to tenfold and lie nearer to ours, so these figures may overstate our errors up to twofold.", "doubts": ["Some of these results are doubtful; see the notes after them."], "with_the_phonons'_scattering": "Its phonons weren't calculated, so its stability is unchecked too.", "Hall_coefficient_at_295_K_for_assumed_scattering_1e-10_m3_C": {"r²SCAN": {"equal_mean_free_paths": {"field along a": 21.1, "field along b": 4.55, "field along c": -5.05, "mean": 6.85}, "equal_relaxation_times": {"field along a": 16.5, "field along b": 3.17, "field along c": -7.17, "mean": 4.17}}, "PBEsol": {"equal_mean_free_paths": {"field along a": 20.2, "field along b": 4.88, "field along c": -4.38, "mean": 6.91}, "equal_relaxation_times": {"field along a": 15.2, "field along b": 3.03, "field along c": -7.09, "mean": 3.73}}, "LAK": {"equal_mean_free_paths": {"field along a": 21.0, "field along b": 4.33, "field along c": -6.54, "mean": 6.26}, "equal_relaxation_times": {"field along a": 16.9, "field along b": 3.47, "field along c": -8.17, "mean": 4.08}}, "HSE06": {"equal_mean_free_paths": {"field along a": 22.9, "field along b": 7.21, "field along c": -10.9, "mean": 6.41}, "equal_relaxation_times": {"field along a": 18.8, "field along b": 7.47, "field along c": -13.0, "mean": 4.42}}, "r²SCAN with spin–orbit coupling": {"equal_mean_free_paths": {"field along a": 22.4, "field along b": 6.18, "field along c": -5.23, "mean": 7.78}, "equal_relaxation_times": {"field along a": 18.4, "field along b": 4.78, "field along c": -6.08, "mean": 5.68}}}, "its_mean_for_equal_paths": {"sign": "All 5 methods with a value have it positive, though they share that assumption.", "range_across_methods_1e-10_m3_C": 1.52, "as_percent_of_their_mean_size": 22.0}, "from_that_mean": {"r²SCAN": {"sign": "as of holes", "Hall_density_1e22_per_cm3": 0.911, "Hall_density_per_atom": 0.131, "Hall_mobility_for_each_nm_of_path_cm2_V_s": 1.71}, "PBEsol": {"sign": "as of holes", "Hall_density_1e22_per_cm3": 0.904, "Hall_density_per_atom": 0.13, "Hall_mobility_for_each_nm_of_path_cm2_V_s": 1.77}, "LAK": {"sign": "as of holes", "Hall_density_1e22_per_cm3": 0.997, "Hall_density_per_atom": 0.143, "Hall_mobility_for_each_nm_of_path_cm2_V_s": 1.53}, "HSE06": {"sign": "as of holes", "Hall_density_1e22_per_cm3": 0.973, "Hall_density_per_atom": 0.14, "Hall_mobility_for_each_nm_of_path_cm2_V_s": 1.33}, "r²SCAN with spin–orbit coupling": {"sign": "as of holes", "Hall_density_1e22_per_cm3": 0.802, "Hall_density_per_atom": 0.115, "Hall_mobility_for_each_nm_of_path_cm2_V_s": 1.91}}, "by_band_in_r²SCAN_for_equal_paths": {"about": "The bands near the Fermi level, upwards in energy, but for those with next to no part. Two that a screw axis sticks together on a face of the zone count as one.", "bands": [{"percent_of_the_conductivity": 54.4, "part_of_the_mean_Hall_coefficient_1e-10_m3_C": 17.7}, {"percent_of_the_conductivity": 33.4, "part_of_the_mean_Hall_coefficient_1e-10_m3_C": -6.33}, {"percent_of_the_conductivity": 12.2, "part_of_the_mean_Hall_coefficient_1e-10_m3_C": -4.52}]}, "magnetoresistance": {"about": "The rise of the resistivity in a field, in % and to no finer than 0.001, for equal paths. It depends only on the field times the path. A mean is over fields and currents along x, y and z. These values have no lab check.", "transverse_mean": {"r²SCAN": {"100 T nm": 2.4, "1000 T nm": 73.0}, "PBEsol": {"100 T nm": 2.5, "1000 T nm": 73.0}, "LAK": {"100 T nm": 2.3, "1000 T nm": 70.0}, "HSE06": {"100 T nm": 2.2, "1000 T nm": 76.0}, "r²SCAN with spin–orbit coupling": {"100 T nm": 2.1, "1000 T nm": 70.0}}, "longitudinal_mean": {"r²SCAN": {"100 T nm": 0.75, "1000 T nm": 16.0}, "PBEsol": {"100 T nm": 0.8, "1000 T nm": 16.0}, "LAK": {"100 T nm": 0.68, "1000 T nm": 15.0}, "HSE06": {"100 T nm": 0.65, "1000 T nm": 15.0}, "r²SCAN with spin–orbit coupling": {"100 T nm": 0.66, "1000 T nm": 15.0}}, "in_r²SCAN_at_100_T_nm": {"field along x": {"current along x": 0.49, "current along y": 1.2, "current along z": 3.9}, "field along y": {"current along x": 1.1, "current along y": 0.7, "current along z": 3.4}, "field along z": {"current along x": 3.2, "current along y": 1.7, "current along z": 1.0}}}, "Fermi_surface": {"r²SCAN": {"rho_lambda_1e-16_ohm_m2": {"along a": 34.7, "along b": 32.9, "along c": 63.5, "mean": 40.1}, "mean_speed_1e5_m_s": 4.77, "ballistic_conductance_1e15_S_m2": {"(001)": 0.124, "(100)": 0.196, "(010)": 0.206, "(110)": 0.202, "(101)": 0.197, "(011)": 0.186, "(111)": 0.195}}, "PBEsol": {"rho_lambda_1e-16_ohm_m2": {"along a": 34.0, "along b": 32.2, "along c": 61.0, "mean": 39.0}, "mean_speed_1e5_m_s": 4.54, "ballistic_conductance_1e15_S_m2": {"(001)": 0.129, "(100)": 0.201, "(010)": 0.211, "(110)": 0.206, "(101)": 0.202, "(011)": 0.191, "(111)": 0.2}}, "LAK": {"rho_lambda_1e-16_ohm_m2": {"along a": 36.0, "along b": 32.9, "along c": 65.0, "mean": 40.8}, "mean_speed_1e5_m_s": 4.81, "ballistic_conductance_1e15_S_m2": {"(001)": 0.12, "(100)": 0.19, "(010)": 0.205, "(110)": 0.197, "(101)": 0.191, "(011)": 0.184, "(111)": 0.191}}, "HSE06": {"rho_lambda_1e-16_ohm_m2": {"along a": 41.7, "along b": 38.2, "along c": 83.5, "mean": 48.3}, "mean_speed_1e5_m_s": 5.26, "ballistic_conductance_1e15_S_m2": {"(001)": 0.095, "(100)": 0.164, "(010)": 0.176, "(110)": 0.17, "(101)": 0.161, "(011)": 0.155, "(111)": 0.163}}, "r²SCAN with spin–orbit coupling": {"rho_lambda_1e-16_ohm_m2": {"along a": 35.3, "along b": 33.0, "along c": 65.8, "mean": 40.6}, "mean_speed_1e5_m_s": 4.65, "ballistic_conductance_1e15_S_m2": {"(001)": 0.12, "(100)": 0.193, "(010)": 0.206, "(110)": 0.2, "(101)": 0.193, "(011)": 0.184, "(111)": 0.193}}}, "at_0_K": {"Hall_coefficient_1e-10_m3_C": {"r²SCAN": {"equal_mean_free_paths": {"field along a": 22.7, "field along b": 4.62, "field along c": -4.73, "mean": 7.53}, "equal_relaxation_times": {"field along a": 18.0, "field along b": 3.3, "field along c": -7.07, "mean": 4.75}}, "LAK": {"equal_mean_free_paths": {"field along a": 22.0, "field along b": 3.79, "field along c": -6.09, "mean": 6.57}, "equal_relaxation_times": {"field along a": 18.1, "field along b": 3.55, "field along c": -7.87, "mean": 4.59}}, "HSE06": {"equal_mean_free_paths": {"field along a": 23.7, "field along b": 5.17, "field along c": -10.0, "mean": 6.29}, "equal_relaxation_times": {"field along a": 19.4, "field along b": 7.65, "field along c": -13.0, "mean": 4.65}}, "r²SCAN with spin–orbit coupling": {"equal_mean_free_paths": {"field along a": 24.0, "field along b": 6.4, "field along c": -4.9, "mean": 8.51}, "equal_relaxation_times": {"field along a": 19.7, "field along b": 5.05, "field along c": -5.92, "mean": 6.28}}}, "largest_change_of_a_component_with_finer_meshes_and_sheets_in_r²SCAN": {"equal_mean_free_paths": {"1e-10_m3_C": 0.025, "percent_of_the_largest_component": 0.1}, "equal_relaxation_times": {"1e-10_m3_C": 0.017, "percent_of_the_largest_component": 0.1}}}, "copper_calculated_likewise": {"Hall_coefficient_at_295_K_1e-10_m3_C": {"with_the_phonons'_scattering": {"r²SCAN": -0.399, "PBEsol": -0.389, "RPBE": -0.477}, "equal_mean_free_paths": {"r²SCAN": -0.357, "PBEsol": -0.358, "LAK": -0.35, "HSE06": -0.375}, "equal_relaxation_times": {"r²SCAN": -0.452, "PBEsol": -0.453, "LAK": -0.444, "HSE06": -0.472}}, "transverse_magnetoresistance_at_100_T_nm_percent": {"r²SCAN": 0.027, "PBEsol": 0.027, "LAK": 0.027, "HSE06": 0.028}}, "structure_in_r²SCAN": {"conventional_cell": {"lengths_A": [5.9344, 9.2191, 10.5008], "angles_deg": [90.0, 90.0, 90.0]}, "primitive_vectors_A": [[0.0, 4.6096, 5.2504], [2.9672, 0.0, 5.2504], [2.9672, 4.6096, 0.0]], "fractional_sites": [["Ca", 0.75, 0.75, 0.75], ["Ca", 0.5, 0.5, 0.5], ["Rh", 0.1195, 0.1195, 0.3805], ["Rh", 0.3805, 0.3805, 0.1195], ["Rh", 0.1305, 0.1305, 0.8695], ["Rh", 0.8695, 0.8695, 0.1305], ["B", 0.0736, 0.4264, 0.0736], ["B", 0.4264, 0.0736, 0.4264], ["B", 0.1764, 0.8236, 0.1764], ["B", 0.8236, 0.1764, 0.8236]]}, "notes_on_the_results": {"doubts": ["In r²SCAN its bands' parts of the mean Hall coefficient for equal paths nearly cancel, so unequal scattering could change even its sign."]}, "run_times": ["r²SCAN relaxation of the crystal, with a search for lower electronic states, in our DFT code (10 atoms): 242 s on 32 vCPUs (AMD EPYC 9755).", "r²SCAN Fermi sheets at 295 K, with their orbits in a magnetic field, in our DFT code (10 atoms): 141 s on 16 vCPUs (AMD EPYC).", "r²SCAN Fermi sheets at 0 K, with their orbits in a magnetic field, in our DFT code, 2 runs (10 atoms): 59 to 66 s each on 16 vCPUs (AMD EPYC, Intel Xeon).", "PBEsol Fermi sheets at 295 K, with their orbits in a magnetic field, in our DFT code (10 atoms): 169 s on 16 vCPUs (Intel Xeon).", "LAK Fermi sheets at 295 K, with their orbits in a magnetic field, in our DFT code (10 atoms): 211 s on 16 vCPUs (Intel Xeon).", "LAK Fermi sheets at 0 K, with their orbits in a magnetic field, in our DFT code (10 atoms): 50 s on 16 vCPUs (Intel Xeon).", "HSE06 Fermi sheets at 295 K, with their orbits in a magnetic field, in our DFT code (10 atoms): 174 s on 16 vCPUs (AMD EPYC).", "HSE06 Fermi sheets at 0 K, with their orbits in a magnetic field, in our DFT code (10 atoms): 161 s on 16 vCPUs (Intel Xeon).", "r²SCAN with spin–orbit coupling Fermi sheets at 295 K, with their orbits in a magnetic field, in our DFT code (10 atoms): 136 s on 16 vCPUs (AMD EPYC).", "r²SCAN with spin–orbit coupling Fermi sheets at 0 K, with their orbits in a magnetic field, in our DFT code (10 atoms): 69 s on 16 vCPUs (AMD EPYC)."]}